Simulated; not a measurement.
{"title": "On GaF₃(01-12) at its fivefold site, one Ga atom takes 1 OH in exchange for the surface's halide", "sort": "ligand exchange", "process": "A model of a step in thermal atomic layer etching. Materials and reagents are varied systematically, so this pair needn't be a known or workable etch.", "surface": "GaF₃(01-12) at its fivefold site. The reacting atom is one of the top Ga atoms, chosen for its low coordination. It starts with 5 F as neighbours, of which no F is terminal.", "notation": "Each energy is that of its equation's right side less the left, so it's negative where energy is released. What isn't in square brackets is a gas.", "series": [{"series": "On fluorides and fluorinated surfaces, a metal atom takes 1 OH in exchange for the surface's halide", "what_changes": "the surface", "here": "GaF₃(01-12) at its fivefold site"}, {"series": "On GaF₃(01-12) at its fivefold site, one Ga atom takes 1 of an anionic ligand in exchange for the surface's halide", "what_changes": "the ligand", "here": "OH"}, {"series": "On GaF₃(01-12) at its fivefold site, one Ga atom takes one OH after another", "what_changes": "their number", "here": 1}], "method": {"slab": "The slab was cut from the crystal, at r²SCAN+rVV10's lattice, as a stoichiometric and nonpolar one whose ending the learned potential PET-MAD chose. Both its sides were relaxed in r²SCAN+rVV10 before its lowest atoms were held. For this record DFT relaxed all but the 56 held atoms of the slab's 192 (Ga₄₈F₁₄₄), in a periodic cell of 14.21 by 14.21 Å at 86° (2.01 nm²) that is 30 Å high.", "dft": "Plane-wave PAW DFT in our DFT code, with a cutoff of 570 eV (around which the plane waves fade out), the Γ point alone, Gaussian smearing of 0.02 eV and a dipole correction. Each gas is one molecule in a box, at the same cutoff. Structures were converged on r²SCAN+rVV10's own forces, to 0.03 eV/Å unless a doubt says otherwise, by our optimiser, in which a learned potential only chooses the next point. Each energy is then a single point with a search for lower electronic states, magnetic ones included. The values in HSE06-D3(BJ), rev-vdW-DF2, RPBE and ωB97M-V are such single points on r²SCAN+rVV10's structures, and not those methods' own minima or saddles. RPBE has no dispersion term, so can put a state that dispersion binds, as it does a large adsorbed molecule, far too high.", "search": "Each changed surface was searched with the potential PET-MAD-S 1.6, learned from r²SCAN without spin, with D3(BJ) added, in 144 to 480 relaxations from random starts, short hot dynamics, ligands placed anew and hops of anions. Only forms in which every ligand is whole and bonded to the reacting atom, and no other metal atom has moved by over 1.6 Å, were counted. Those counts include a deeper search, from new starts and with more moves of anions, for the surface without its Ga atom and 3 F. The vacancy was also searched without the limit on moves. More starts were then made from these states' forms and their relatives' (with other ligands, or more or fewer, on this slab or a like one), and most were first relaxed and ranked with a second learned potential. Such a start led DFT to the given form of [the surface without its Ga atom and 3 F, with its other metal atoms free to change sites]. This record's counts and times leave out that ranking, and the starts that weren't kept. Molecules' shapes and spins were searched with the learned potential OrbMol-v2. DFT relaxed the lowest one or few of each, and its own lowest is given. A lower form may exist.", "crystal": "The bulk crystal is GaF₃ in the space group R-3c, relaxed in r²SCAN+rVV10, with a 5×5×5 mesh of k-points."}, "known_errors": ["This sort missed our check against the temperatures at which chlorosilanes and TiCl₄ begin to etch fluoride powders, which tests only an order. Over 17 cases, the energy of an atom's whole removal from one flat face in r²SCAN+rVV10 put 28 of 38 like pairs (74%) in the measured order, where the mark was 75% and chance gives 50%. Those cases rest on seven slabs, and no other ligand or sort of surface was tested.", "A search with twice the effort and another seed led DFT to a form of one of the changed surfaces over 0.1 eV lower in 11 of 46 repeated cases (by up to 1.33 eV). Those repeats were made without any deeper search. On halides, slabs with 1.5 to 2.1 times the atoms changed 12 cases' energies by 0.076 eV on average (2.1% of their mean size), and by at most 0.22. VASP, on the same structures and where it found the same total moments, changed 26 cases' energies by 0.035 eV on average (1.3% of their mean size), and by at most 0.18. A finer k-mesh changed 24 cases' energies by 0.007 eV on average (0.2% of their mean size), and by at most 0.08.", "With two or more ligands on the atom, one search alone can miss a far lower form. ", "Molecules and crystals passed our check of the changes between like cases, against measured or tabulated enthalpies, which include the vibrations that these energies lack. r²SCAN+rVV10's mean errors, with their shares of the enthalpies' mean size, were 0.17 eV (5%) for 19 sublimations of halides, 0.10 eV (9%) for 13 gaseous dimers and adducts, 0.31 eV (33%) for 9 gas reactions that each exchange two to four F for Cl (half of it from InF₃ alone) and 0.33 eV (35%) for 4 reactions that form gaseous acetylacetonates. In the first two groups its values mostly lie above the enthalpies. On r²SCAN+rVV10's structures the four shares were 4, 8, 50 and 52% in HSE06-D3(BJ); 11, 10, 39 and 46% in rev-vdW-DF2; 43, 42, 41 and 53% in RPBE; 4, 5, 35 and 24% in ωB97M-V.", "Energies are electronic ones, extrapolated to no smearing, with no zero-point, thermal or entropy terms and no spin–orbit coupling. They hold for this slab and coverage, and the slab's size wasn't varied for this case.", "These are differences between minima. No barrier was calculated, nor any decomposition of the ligands, and each gas is the one written molecule, though some would condense or form larger ones."], "values": [{"quantity": "energy to take up the last ligand from its acid", "definition": "[the starting surface] + H₂O → [the surface with 1 OH on its Ga atom and 1 F fewer] + HF", "eV": {"r²SCAN+rVV10": -0.28, "HSE06-D3(BJ)": -0.33, "rev-vdW-DF2": -0.33, "RPBE": -0.17, "ωB97M-V": -0.32}, "agreement": "The 4 methods with dispersion agree on the sign, and span 0.05 eV, or 18% of r²SCAN+rVV10's value. RPBE, without dispersion, has the same sign as r²SCAN+rVV10."}, {"quantity": "energy for the atom to leave with its ligands", "definition": "[the surface with 1 OH on its Ga atom and 1 F fewer] → [the surface without its Ga atom and 3 F] + GaF₂(OH)", "eV": {"r²SCAN+rVV10": 5.21, "HSE06-D3(BJ)": 4.71, "rev-vdW-DF2": 4.21, "RPBE": 2.63, "ωB97M-V": 5.02}, "agreement": "The 4 methods with dispersion agree on the sign, and span 1.00 eV, or 19% of r²SCAN+rVV10's value. RPBE, without dispersion, has the same sign as r²SCAN+rVV10."}, {"quantity": "energy for the atom to leave as its plain halide", "definition": "[the starting surface] → [the surface without its Ga atom and 3 F] + GaF₃", "eV": {"r²SCAN+rVV10": 4.76, "HSE06-D3(BJ)": 4.23, "rev-vdW-DF2": 3.73, "RPBE": 2.28, "ωB97M-V": 4.55}, "agreement": "The 4 methods with dispersion agree on the sign, and span 1.03 eV, or 22% of r²SCAN+rVV10's value. RPBE, without dispersion, has the same sign as r²SCAN+rVV10."}, {"quantity": "energy of the whole removal from this site", "definition": "[the starting surface] + H₂O → [the surface without its Ga atom and 3 F] + GaF₂(OH) + HF", "eV": {"r²SCAN+rVV10": 4.93, "HSE06-D3(BJ)": 4.38, "rev-vdW-DF2": 3.88, "RPBE": 2.46, "ωB97M-V": 4.71}, "agreement": "The 4 methods with dispersion agree on the sign, and span 1.05 eV, or 21% of r²SCAN+rVV10's value. RPBE, without dispersion, has the same sign as r²SCAN+rVV10."}, {"quantity": "energy of the vacancy's healing", "definition": "[the surface without its Ga atom and 3 F] → [the surface without its Ga atom and 3 F, with its other metal atoms free to change sites]", "eV": {"r²SCAN+rVV10": -1.06, "HSE06-D3(BJ)": -1.05, "rev-vdW-DF2": -1.06, "RPBE": -1.36, "ωB97M-V": -1.1}, "agreement": "The 4 methods with dispersion agree on the sign, and span 0.05 eV, or 5% of r²SCAN+rVV10's value. RPBE, without dispersion, has the same sign as r²SCAN+rVV10."}, {"quantity": "energy of the whole removal from the bulk crystal", "definition": "[one Ga atom's share of the bulk crystal] + H₂O → GaF₂(OH) + HF", "eV": {"r²SCAN+rVV10": 3.1, "HSE06-D3(BJ)": 2.68, "rev-vdW-DF2": 2.36, "RPBE": 1.32, "ωB97M-V": 2.91}, "agreement": "The 4 methods with dispersion agree on the sign, and span 0.74 eV, or 24% of r²SCAN+rVV10's value. RPBE, without dispersion, has the same sign as r²SCAN+rVV10."}], "notes": ["The energies of leaving and removal are to the vacancy at the atom's own site. Adding the energy of healing gives them once its neighbours have moved."], "states": {"about": "All of these are r²SCAN+rVV10's, unless a key names another method. An atom's number is its place in the cell, and a bonded neighbour is any atom within about 1.3 times the sum of the covalent radii. A slab's gap and edges are those of the whole thin slab at its k-points, surface states and underside included, so they aren't the material's own. Where a molecule has no bound empty level, its LUMO is a state of its box. The dipole is the whole cell's, and is positive where its positive end is on top. Numbers differ from state to state. Positions are those of the reacting atom, its ligands and their bonded neighbours, or of the atoms around a vacancy, with the vacuum along +z.", "each": [{"state": "the starting surface", "formula": "Ga₄₈F₁₄₄", "bonded_neighbours_Å": {"Ga44": "F173 1.83, F96 1.84, F172 1.84, F171 1.85, F175 1.85"}, "bonds_that_tie_it_to_the_surface_Å": {"Ga44": [1.83, 1.84, 1.84, 1.85, 1.85]}, "bader_charges_e": {"Ga44": 2.23}, "gap_eV": {"r²SCAN+rVV10": 4.49, "HSE06-D3(BJ)": 6.03}, "band_edges_from_the_vacuum_eV": {"r²SCAN+rVV10": {"highest_filled": -10.25, "lowest_empty": -5.76}, "HSE06-D3(BJ)": {"highest_filled": -11.43, "lowest_empty": -5.4}}, "dipole_e_Å": 0.0, "positions_Å": "Ga44 1.17 7.77 14.68; F96 -0.48 7.32 15.37; F171 2.97 8.10 14.45; F172 1.01 9.45 15.44; F173 0.60 8.18 12.99; F175 1.55 5.98 14.48"}, {"state": "the surface with 1 OH on its Ga atom and 1 F fewer", "formula": "Ga₄₈HOF₁₄₃", "other_starts_relaxed_by_dft_lie_higher_by_eV": [0.17, 0.37, 0.38], "bonded_neighbours_Å": {"Ga44": "F172 1.84, F170 1.85, F171 1.87, F174 1.90, O192 1.84"}, "bonds_that_tie_it_to_the_surface_Å": {"Ga44": [1.84, 1.85, 1.87, 1.9]}, "ligands'_bonds_to_metal_atoms_Å": ["OH: O192–Ga15 1.93, O192–Ga44 1.84"], "rise_from_its_starting_place_Å": 0.02, "bader_charges_e": {"Ga44": 2.18, "O192": -1.27, "sum over the ligands": -0.61}, "gap_eV": {"r²SCAN+rVV10": 4.35, "HSE06-D3(BJ)": 5.86}, "band_edges_from_the_vacuum_eV": {"r²SCAN+rVV10": {"highest_filled": -9.98, "lowest_empty": -5.63}, "HSE06-D3(BJ)": {"highest_filled": -11.13, "lowest_empty": -5.27}}, "dipole_e_Å": 0.16, "positions_Å": "Ga15 -2.26 7.73 15.17; Ga44 1.14 7.77 14.71; F170 2.95 8.08 14.53; F171 1.00 9.51 15.38; F172 0.60 8.19 13.00; F174 1.58 5.95 14.37; O192 -0.43 7.28 15.54; H193 -0.31 6.45 16.07"}, {"state": "H₂O", "formula": "H₂O", "bonded_neighbours_Å": {"H1": "O2 0.96"}, "bader_charges_e": {"H1": 0.57, "O2": -1.14}}, {"state": "HF", "formula": "HF", "bonded_neighbours_Å": {"H1": "F2 0.92"}, "bader_charges_e": {"H1": 0.72, "F2": -0.72}}, {"state": "the surface without its Ga atom and 3 F", "formula": "Ga₄₇F₁₄₁", "other_starts_relaxed_by_dft_lie_higher_by_eV": [0.08, 0.1, 0.12, 0.19], "bonded_neighbours_Å": {"F170": "Ga40 1.77", "F172": "Ga44 1.72", "F95": "Ga15 1.73", "Ga47": "F180 1.72, F158 1.84, F173 1.89, F166 1.92, F76 1.93", "Ga44": "F172 1.72, F168 1.85, F169 1.89, F98 1.91, F171 1.92", "Ga45": "F179 1.72, F140 1.83, F127 1.86, F148 1.94, F167 1.97", "Ga31": "F174 1.86, F138 1.87, F141 1.90, F139 1.91, F137 1.92, F140 1.94"}, "gap_eV": {"r²SCAN+rVV10": 4.33, "HSE06-D3(BJ)": 5.87}, "dipole_e_Å": 0.64, "positions_Å": "Ga31 8.52 7.81 14.83; Ga44 1.09 4.17 14.93; Ga45 5.00 7.67 15.12; Ga47 1.45 11.27 14.92; F95 12.64 7.85 16.36; F170 0.66 8.26 12.97; F172 1.39 5.84 15.25"}, {"state": "GaF₂(OH)", "formula": "GaHOF₂", "bonded_neighbours_Å": {"Ga1": "F3 1.72, F2 1.73, O4 1.75"}, "bader_charges_e": {"Ga1": 1.99, "F2": -0.71, "F3": -0.7, "O4": -1.17}, "homo_lumo_gap_eV": {"r²SCAN+rVV10": 6.12, "HSE06-D3(BJ)": 7.3}, "positions_Å": "Ga1 8.06 7.79 8.10; F2 8.76 8.05 6.54; F3 6.98 6.46 8.25; O4 8.41 8.82 9.47; H5 9.02 9.52 9.26"}, {"state": "GaF₃", "formula": "GaF₃", "bonded_neighbours_Å": {"Ga1": "F4 1.72, F2 1.72, F3 1.72"}, "bader_charges_e": {"Ga1": 2.07, "F4": -0.69}}, {"state": "the surface without its Ga atom and 3 F, with its other metal atoms free to change sites", "formula": "Ga₄₇F₁₄₁", "other_starts_relaxed_by_dft_lie_higher_by_eV": [0.74, 0.94, 0.95, 1.15, 1.26], "bonded_neighbours_Å": {"F172": "Ga45 1.95, Ga44 1.96", "Ga45": "F95 1.85, F170 1.86, F169 1.90, F172 1.95, F97 1.98, F96 1.99", "F169": "Ga45 1.90, Ga47 1.97", "F170": "Ga45 1.86, Ga40 1.89", "F95": "Ga45 1.85, Ga15 1.92", "Ga15": "F174 1.71, F179 1.89, F99 1.90, F177 1.91, F95 1.92", "Ga31": "F139 1.72, F138 1.84, F137 1.90, F166 1.91, F127 2.01", "Ga16": "F102 1.85, F101 1.87, F100 1.89, F177 1.90, F99 1.91, F98 1.93"}, "gap_eV": {"r²SCAN+rVV10": 4.44, "HSE06-D3(BJ)": 5.98}, "dipole_e_Å": 0.3}]}, "run_times": ["r²SCAN+rVV10 relaxation in our DFT code, with the learned potential PET-MAD choosing the steps, 16 runs (188 to 193 atoms): 59 to 362 s each on 16 vCPUs (AMD EPYC, AMD EPYC 9755, Intel Xeon).", "r²SCAN+rVV10 single point in our DFT code, with a search for lower electronic states, 16 runs (188 to 193 atoms): 98 to 518 s each on 16 vCPUs (AMD EPYC, AMD EPYC 9755, Intel Xeon).", "search for low forms with the learned potential PET-MAD and D3(BJ), 5 runs (188 to 193 atoms): 2,439 to 4,671 s each on 16 vCPUs (AMD EPYC, Intel Xeon).", "search for low forms with the learned potential PET-MAD and D3(BJ) (192 atoms): 2,441 s on 32 vCPUs (Intel Xeon).", "rev-vdW-DF2 single point in our DFT code, with a search for lower electronic states, 4 runs (188 to 193 atoms): 71 to 346 s each on 16 vCPUs (AMD EPYC, AMD EPYC 9755, Intel Xeon).", "RPBE single point in our DFT code, with a search for lower electronic states, 4 runs (188 to 193 atoms): 50 to 176 s each on 16 vCPUs (AMD EPYC, AMD EPYC 9755).", "HSE06-D3(BJ) single point in our DFT code, with a search for lower electronic states, 2 runs (188 to 192 atoms): 20 to 21 s each on one H200.", "ωB97M-V single point in our DFT code, with a search for lower electronic states (192 atoms): 58 s on one H200.", "HSE06-D3(BJ) single point in our DFT code, with a search for lower electronic states (193 atoms): 1,203 s on 16 vCPUs (AMD EPYC 9755).", "a run of our DFT code that needed more memory (193 atoms): 1,330 s on 16 vCPUs (Intel Xeon 6975P-C).", "ωB97M-V single point in our DFT code, with a search for lower electronic states, 3 runs (188 to 193 atoms): 59 to 67 s each on one H100.", "search for a molecule's low forms with the learned potential OrbMol-v2, 4 runs (2 to 5 atoms): 8 to 16 s each on 8 vCPUs (AMD EPYC).", "r²SCAN+rVV10 relaxation of a molecule in our DFT code, with the learned potential OrbMol-v2 choosing the steps, 4 runs (2 to 5 atoms): 12 to 27 s each on 16 vCPUs (AMD EPYC, Intel Xeon).", "r²SCAN+rVV10 single point of a molecule in our DFT code, with a search for lower electronic states, 4 runs (2 to 5 atoms): 29 to 211 s each on 8 vCPUs (AMD EPYC, Intel Xeon).", "rev-vdW-DF2 single point of a molecule in our DFT code, with a search for lower electronic states, 4 runs (2 to 5 atoms): 18 to 127 s each on 8 vCPUs (AMD EPYC, Intel Xeon).", "RPBE single point of a molecule in our DFT code, with a search for lower electronic states, 4 runs (2 to 5 atoms): 9 to 55 s each on 8 vCPUs (AMD EPYC, Intel Xeon).", "HSE06-D3(BJ) single point of a molecule in our DFT code, with a search for lower electronic states, 4 runs (2 to 5 atoms): 19 to 169 s each on 8 vCPUs (AMD EPYC, Intel Xeon).", "ωB97M-V single point of a molecule in our DFT code, with a search for lower electronic states, 3 runs (2 to 4 atoms): 61 to 66 s each on 8 vCPUs (AMD EPYC).", "a run of our DFT code that needed more memory (5 atoms): 248 s on 8 vCPUs (Intel Xeon).", "ωB97M-V single point of a molecule in our DFT code, with a search for lower electronic states (5 atoms): 16 s on one H100.", "HSE06-D3(BJ) single point in our DFT code, with a search for lower electronic states (188 atoms): 21 s on one H100.", "r²SCAN+rVV10 single point of the bulk crystal in our DFT code, with a search for lower electronic states (8 atoms): 5 s on 16 vCPUs (AMD EPYC).", "rev-vdW-DF2 single point of the bulk crystal in our DFT code, with a search for lower electronic states (8 atoms): 5 s on 16 vCPUs (AMD EPYC).", "RPBE single point of the bulk crystal in our DFT code, with a search for lower electronic states (8 atoms): 4 s on 16 vCPUs (AMD EPYC).", "HSE06-D3(BJ) single point of the bulk crystal in our DFT code, with a search for lower electronic states (8 atoms): 56 s on 16 vCPUs (AMD EPYC).", "ωB97M-V single point of the bulk crystal in our DFT code, with a search for lower electronic states (8 atoms): 18 s on one H200."]}